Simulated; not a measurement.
{"formula": "Ba3As2P", "space_group": "P-62m", "property": "piezoelectric response", "method": {"name": "r²SCAN+rVV10, from the Berry phases and stresses of strained cells, the Born charges and the vibrations at Γ, at 0 K, with the response to a field in r²SCAN", "program": "dft", "known_error": "In our tests of r²SCAN on three crystals like wurtzite, d₃₃ was 2 to 20% from the measured one, and a soft crystal's coefficients, or those whose electrons' and atoms' parts largely cancel, can be much further off."}, "notes": ["The coefficients are the independent ones of one domain, in Voigt's notation, with x along a and y in the plane of a and b. e is for a held strain, and d for a free crystal. Both change sign in the inverted crystal."], "caution": "Some of these results are doubtful; see the notes after them.", "structure": {"cell": {"a": 8.61, "c": 6.492}, "sites": [["Ba", "3f", 0.2983, 0, 0], ["Ba", "3g", 0.6453, 0, 0.5], ["As", "4h", "1/3", "2/3", 0.1951], ["P", "2e", 0, 0, 0.3267]], "relaxed_in": "r²SCAN+rVV10", "starting_structure": "a calculated one from the Open Quantum Materials Database"}, "values": {"largest_longitudinal_e_C_per_m2": 0.05, "largest_longitudinal_d_pC_per_N": 1.5, "largest_shear_d_pC_per_N": 3.1, "size_of_hydrostatic_d_pC_per_N": 0.0, "largest_longitudinal_g_mV_m_per_N": 16.2, "largest_thickness_coupling_k2_percent": 0.0, "largest_shear_thickness_coupling_k2_percent": 0.1, "largest_clamped_film_e31f_C_per_m2": 0.07, "largest_harvesting_figure_GPa": 0.05, "e_C_per_m2": {"e11": -0.05}, "d_pC_per_N": {"d11": -1.5}, "elastic_constants_GPa": {"C11": 60.1, "C12": 30.2, "C13": 27.5, "C33": 61.7, "C44": 24.9}}, "ground_state": {"method": "r²SCAN+rVV10", "program": "dft", "energy_above_hull_meV_per_atom": 9, "magnetic_order": "none"}, "notes_on_the_results": {"notes": ["The longitudinal e is largest in size along a, at −0.05 C/m². Of that, 0.00 comes from the electrons with the atoms held, and −0.05 from the atoms' shifts.", "A plate's most nearly longitudinal thickness vibration has a coupling k² of under 0.1%, however the plate is cut. A shear thickness vibration's k² is up to 0.1%, with the normal along the lattice's [1 −1 0]. Its motion is along (x, y, z) = (0.50, 0.87, 0.00), with an e of 0.05 C/m² in size and a stiffness at zero field of 15.0 GPa. The static permittivity along that normal is 10.7.", "In a film that its substrate holds in the plane, the transverse coefficient e₃₁,f, which is the charge on its faces for a stretch in the plane, is up to 0.07 C/m² in size, with the film's normal along a. With that normal, e₃₁,f is +0.07 C/m² for a stretch along (x, y, z) = (0.00, 1.00, 0.00), against +0.02 for one across that. Of the +0.07, 0.00 comes from the electrons with the atoms held, and +0.07 from the atoms' shifts, to which the vibration at 140 cm⁻¹ (62% As and 38% Ba, by kinetic energy) gives +0.21. The harvesting figure e₃₁,f²/ε is up to 0.05 GPa, with the normal along a, where the film's relative permittivity is 10.7.", "In size, the largest longitudinal d is 1.5 pC/N, along a. The largest voltage coefficient g of a plate with electrodes on its faces, which is d over the free crystal's permittivity, both along its normal, is 16.2 mV m/N, along a. The largest shear coefficient of any cut is 3.1 pC/N in size, with the field along the lattice's [1 −1 0], and the shear in a plane that contains the field. The crystal isn't polar, so an equal pressure on all sides gives no polarisation.", "No total e here reaches 0.1 C/m², and two programs' values can differ by 0.02 C/m², so e and the figures that follow from it are rough.", "The remaining notes are on the crystal's structure and ground state.", "At its size, the gap in r²SCAN+rVV10 is typically 20 to 40% too narrow, by our tests, and can be under half the real one."]}, "run_times": {"this_property": ["r²SCAN+rVV10 finite-difference Γ-point phonons with their ground state (12 atoms, 150 k-points): 1.9 min on 16 vCPUs (AMD EPYC).", "r²SCAN DFPT permittivity and Born charges with their ground state (12 atoms, 150 k-points, 288-point k-mesh for the density and further k-points of its own for the field's response): 86 s on 16 vCPUs (AMD EPYC).", "r²SCAN+rVV10 single point with Berry-phase polarisation, 3 runs (12 atoms, 252 k-points): 32 to 33 s each on 4 vCPUs (AMD EPYC), summing to 97 s.", "r²SCAN+rVV10 single point with Berry-phase polarisation, 2 runs (12 atoms, 252 k-points): 23 to 25 s each on 16 vCPUs (AMD EPYC).", "Together these used 72 vCPU-minutes."]}}